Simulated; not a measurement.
{"material": "La₀.₅Y₀.₅Al₀.₂₅Sc₀.₇₅O₃/K₀.₅Ag₀.₅NbO₃ on K₀.₅Ag₀.₅NbO₃(001)", "family": "junctions of perovskite oxides", "design": {"substrate": "K0.5Ag0.5NbO3", "face": "001", "first": "La0.5Y0.5Al0.25Sc0.75O3", "second": "K0.5Ag0.5NbO3"}, "junction": "La₀.₅Y₀.₅Al₀.₂₅Sc₀.₇₅O₃/K₀.₅Ag₀.₅NbO₃ on K₀.₅Ag₀.₅NbO₃(001)", "structure": "perovskite", "substrate": "K₀.₅Ag₀.₅NbO₃", "face": "(001)", "method": {"program": "dft", "version": "0.2.0 for most permittivities and relaxations of superlattices", "settings": "PAW at 520 eV. Each layer is relaxed in r²SCAN as a strained bulk crystal. Its band edges are those of a dielectric-dependent hybrid, which is PBE0 with its share of exact exchange set once to the inverse of the layer's electronic permittivity in r²SCAN. r²SCAN adds the shifts from a finer k-mesh and from spin–orbit coupling. The potentials at the atoms of an r²SCAN superlattice line up the two layers, whose middles are held while the interfaces relax, and the barriers are the mean of its two interfaces'."}, "check_against_measurements": {"summary": "The barrier for holes was compared with five measured junctions (Schafranek et al., 2011; Treske et al., 2015; Baniecki et al., 2017; Kim et al., 2019; Hoffmann et al., 2026), which are too few for a verdict. Two of the five are photoemission values that their authors think 0.3 and 0.4 eV too small, and two more junctions were left out since laboratories disagree. Its mean error was 0.58 eV in a value, more than the measured values' mean size of 0.34 eV, and 0.43 eV in a change between two junctions, which beats predicting no change (0.73 eV) only through one of the five. Two barriers calculated as 1.1 eV were measured as 0.16 and 0.30 eV, and one calculated as −0.54 eV as 0.15 eV. HSE06, which hadn't been chosen beforehand, did better on the same five, with 0.37 eV in a value and 0.16 eV in a change. The barrier for electrons did worse than predicting no change, with a mean error of 1.2 eV on six junctions, whose values were derived from valence offsets and gaps, or from tunnelling fits that their authors call underestimates (Kim et al., 2017 and 2019; Cho et al., 2021). Alloys and the gaps are unchecked.", "properties": {"barrier for holes": {"bar": "missed, with too few cases, an error in a change of 0.43 eV, against a bar of 0.35 and 0.73 for predicting no change, and an error in a value of 0.58 eV, against a bar of 0.17", "least_change_taken_as_resolved": "0.75 eV"}}, "failed": {"barrier for electrons": "an error in a change of 0.83 eV, against a bar of 0.13 and 0.27 for predicting no change"}}, "warnings": "An alloy is one small ordered cell, the interfaces are undoped, and the atoms don't vibrate. Whether a layer could be grown, or would relax its strain, separate or take another structure, is untested. Each bulk layer keeps a centre of inversion, so a ferroelectric is calculated unpolarised. The superlattice's free planes can polarise. In five junctions with a titanate, barring their moves in the plane changed the r²SCAN line-up by up to 0.05 eV. Relaxed in the DFT code's r²SCAN, eleven alloys' lattice constants lay from 0.1% below to 0.8% above the interpolated ones, so an alloy's strains can be out by that much. Two B cations in equal amounts are in rock-salt order, whose gap may be far from a random alloy's. The layers share an AO plane at one interface and a BO₂ plane at the other, and the barriers are the mean of the two. Those planes leave no charge even where the cations' valences differ, so any electron gas is left out.", "definitions": "The barrier for electrons is the second layer's conduction edge less the first's, and that for holes is the first's valence edge less the second's. Of the four methods, the last is the result, and the only one that the check against measurements speaks of. The substrate only sets the lattice in the plane. Strain is positive under tension, against a lattice that in an alloy is interpolated linearly between calculated ones.", "barriers_from_the_first_layer_into_the_second_eV": {"r²SCAN": {"electrons": -2.684, "holes": -0.036}, "HSE06": {"electrons": -3.08, "holes": -0.052}, "dielectric-dependent hybrid": {"electrons": -3.221, "holes": -0.43}, "that hybrid with spin–orbit coupling": {"electrons": -3.238, "holes": -0.439}}, "calculated_alignment": "straddling (type I)", "layers": [{"material": "La₀.₅Y₀.₅Al₀.₂₅Sc₀.₇₅O₃", "is_an_ordered_model_of_an_alloy": true, "strains_along_the_cell_vectors_in_the_plane_percent": [0.68, 0.68], "principal_strains_in_the_plane_percent": [0.68, 0.68], "strain_along_the_growth_percent": -0.08, "mean_bonds_A": {"Al–O": 1.958, "Sc–O": 2.097}, "mean_B_O_B_angles_degrees": {"in the plane": 147.8, "across the plane": 145.6}, "electronic_permittivity_r2scan": 4.41, "share_of_exact_exchange": 0.227, "orbitals_of_the_edges_r2scan": {"valence": {"O 2p": 0.974, "La 5p": 0.005, "La 5d": 0.009}, "conduction": {"O 2p": 0.055, "Sc 3d": 0.605, "La 5d": 0.127, "La 4f": 0.19, "Y 4d": 0.02}}, "gap_eV": {"r²SCAN": 4.584, "HSE06": 5.889, "dielectric-dependent hybrid": 6.409, "that hybrid with spin–orbit coupling": 6.408}, "structure_before_relaxing_A": {"symbols": ["O", "O", "O", "O", "O", "O", "O", "O", "O", "O", "O", "O", "Al", "Sc", "Sc", "Sc", "La", "Y", "La", "Y"], "cell": [[5.603, 0.0, 0.0], [0.0, 5.603, 0.0], [0.0, 0.0, 7.838927]], "positions": [[1.260675, 1.540825, -0.195951], [4.062175, 1.260675, 0.195951], [1.540825, 4.342325, -0.195951], [4.342325, 4.062175, 0.195951], [0.280182, 0.0, 1.959732], [2.521318, 2.8015, 1.959732], [1.260675, 1.540825, 4.115414], [4.062175, 1.260675, 3.723513], [1.540825, 4.342325, 4.115414], [4.342325, 4.062175, 3.723513], [-0.280182, 0.0, 5.879196], [3.081682, 2.8015, 5.879196], [0.0, 0.0, 0.0], [2.8015, 2.8015, 0.0], [0.0, 0.0, 3.919464], [2.8015, 2.8015, 3.919464], [2.8015, 0.0, 1.959732], [0.0, 2.8015, 1.959732], [2.8015, 0.0, 5.879196], [0.0, 2.8015, 5.879196]]}, "structure_after_relaxing_A": {"symbols": ["O", "O", "O", "O", "O", "O", "O", "O", "O", "O", "O", "O", "Al", "Sc", "Sc", "Sc", "La", "Y", "La", "Y"], "cell": [[5.603, 0.0, 0.0], [0.0, 5.603, 0.0], [0.057593, -0.073258, 7.864411]], "positions": [[1.131534, 1.548728, 7.451265], [4.065955, 1.133064, 0.366144], [1.594638, 4.396678, 7.498267], [4.529059, 3.981014, 0.413147], [0.499726, 0.238837, 1.860668], [2.158925, 2.893303, 1.955856], [1.111424, 1.685035, 4.445959], [3.932147, 1.062985, 3.544463], [1.728447, 4.466757, 4.319949], [4.549169, 3.844707, 3.418452], [5.160867, -0.312095, 6.003744], [3.501668, 2.636438, 5.908556], [0.0, -0.0, 0.0], [2.8015, 2.8015, 0.0], [0.028797, -0.036629, 3.932206], [2.830297, 2.764871, 3.932206], [2.861944, -0.247954, 1.934802], [-0.047938, 2.492106, 1.875794], [2.79865, 0.174696, 5.929609], [0.105531, 3.037636, 5.988618]]}}, {"material": "K₀.₅Ag₀.₅NbO₃", "is_an_ordered_model_of_an_alloy": true, "strains_along_the_cell_vectors_in_the_plane_percent": [0.0, 0.0], "principal_strains_in_the_plane_percent": [0.0, 0.0], "strain_along_the_growth_percent": 0.51, "mean_bonds_A": {"Nb–O": 1.986}, "mean_B_O_B_angles_degrees": {"in the plane": 175.0, "across the plane": 174.5}, "electronic_permittivity_r2scan": 6.21, "share_of_exact_exchange": 0.161, "orbitals_of_the_edges_r2scan": {"valence": {"O 2p": 0.817, "Ag 4d": 0.181}, "conduction": {"Nb 4d": 1.0}}, "gap_eV": {"r²SCAN": 1.863, "HSE06": 2.756, "dielectric-dependent hybrid": 2.758, "that hybrid with spin–orbit coupling": 2.731}, "structure_before_relaxing_A": {"symbols": ["O", "O", "O", "O", "O", "O", "O", "O", "O", "O", "O", "O", "Nb", "Nb", "Nb", "Nb", "K", "Ag", "K", "Ag"], "cell": [[5.603, 0.0, 0.0], [0.0, 5.603, 0.0], [0.0, 0.0, 7.924]], "positions": [[1.260675, 1.540825, -0.198096], [4.062175, 1.260675, 0.198096], [1.540825, 4.342325, -0.198096], [4.342325, 4.062175, 0.198096], [0.280156, 0.0, 1.981], [2.521344, 2.8015, 1.981], [1.260675, 1.540825, 4.160096], [4.062175, 1.260675, 3.763904], [1.540825, 4.342325, 4.160096], [4.342325, 4.062175, 3.763904], [-0.280156, 0.0, 5.943], [3.081656, 2.8015, 5.943], [0.0, 0.0, 0.0], [2.8015, 2.8015, 0.0], [0.0, 0.0, 3.962], [2.8015, 2.8015, 3.962], [2.8015, 0.0, 1.981], [0.0, 2.8015, 1.981], [2.8015, 0.0, 5.943], [0.0, 2.8015, 5.943]]}, "structure_after_relaxing_A": {"symbols": ["O", "O", "O", "O", "O", "O", "O", "O", "O", "O", "O", "O", "Nb", "Nb", "Nb", "Nb", "K", "Ag", "K", "Ag"], "cell": [[5.603, 0.0, 0.0], [0.0, 5.603, 0.0], [0.0, 0.0, 7.964309]], "positions": [[1.358058, 1.443508, 7.86889], [4.159883, 1.35847, 0.001757], [1.443117, 4.24453, 7.962552], [4.244942, 4.159492, 0.095419], [0.054377, 0.077967, 1.991077], [2.720238, 2.749438, 1.991077], [1.358058, 1.443508, 4.077573], [4.159883, 1.35847, 3.980398], [1.443117, 4.24453, 3.983911], [4.244942, 4.159492, 3.886736], [5.548623, -0.077967, 5.973231], [2.882762, 2.853562, 5.973231], [-0.0, -0.0, -0.0], [2.8015, 2.8015, -0.0], [-0.0, -0.0, 3.982154], [2.8015, 2.8015, 3.982154], [2.805236, -0.004388, 1.991077], [0.003071, 2.797601, 1.991077], [2.797764, 0.004388, 5.973231], [-0.003071, 2.805399, 5.973231]]}}], "superlattice": {"thicknesses_A": {"K₀.₅Ag₀.₅NbO₃": 21.9, "La₀.₅Y₀.₅Al₀.₂₅Sc₀.₇₅O₃": 25.6}, "atoms_held": [1, 3, 6, 8, 11, 14, 17, 20, 23, 26, 29, 31, 34, 36, 39, 42, 45, 48, 51, 53, 56, 59, 63, 66, 70, 73, 76, 79, 82, 85, 89, 92, 95, 98, 102, 105, 108, 111, 115, 118], "structure_before_relaxing_A": {"symbols": ["O", "O", "O", "O", "O", "O", "O", "O", "O", "O", "O", "O", "O", "O", "O", "O", "O", "O", "O", "O", "O", "O", "O", "O", "O", "O", "O", "O", "O", "O", "O", "O", "O", "Nb", "Nb", "Nb", "Nb", "Nb", "Nb", "Nb", "Nb", "Nb", "Nb", "Nb", "K", "K", "K", "Ag", "Ag", "Ag", "K", "K", "Ag", "Ag", "Ag", "O", "O", "O", "O", "O", "O", "O", "O", "O", "O", "O", "O", "O", "O", "O", "O", "O", "O", "O", "O", "O", "O", "O", "O", "O", "O", "O", "O", "O", "O", "O", "O", "O", "O", "O", "O", "O", "O", "O", "Al", "Al", "Al", "Sc", "Sc", "Sc", "Sc", "Sc", "Sc", "Sc", "Sc", "Sc", "Sc", "La", "La", "La", "Y", "Y", "Y", "La", "La", "La", "La", "Y", "Y", "Y"], "cell": [[5.603, 0.0, 0.0], [0.0, 5.603, 0.0], [0.187177, -0.238088, 47.461186]], "positions": [[1.545235, 1.205419, 47.365767], [1.358058, 1.443508, 7.86889], [1.358058, 1.443508, 15.833199], [4.159883, 1.35847, 7.966066], [4.159883, 1.35847, 15.930375], [1.630294, 4.006442, 47.459429], [1.443117, 4.24453, 7.962552], [1.443117, 4.24453, 15.926861], [4.244942, 4.159492, 8.059728], [4.244942, 4.159492, 16.024037], [0.054377, 0.077967, 1.991077], [0.054377, 0.077967, 9.955386], [5.657377, 0.077967, 17.919695], [2.720238, 2.749438, 1.991077], [2.720238, 2.749438, 9.955386], [2.720238, 2.749438, 17.919695], [1.358058, 1.443508, 4.077573], [1.358058, 1.443508, 12.041882], [1.358058, 1.443508, 20.006191], [4.159883, 1.35847, 3.980398], [4.159883, 1.35847, 11.944707], [4.159883, 1.35847, 19.909016], [1.443117, 4.24453, 3.983911], [1.443117, 4.24453, 11.94822], [1.443117, 4.24453, 19.912529], [4.244942, 4.159492, 3.886736], [4.244942, 4.159492, 11.851045], [4.244942, 4.159492, 19.815354], [5.548623, 5.525033, 5.973231], [5.548623, 5.525033, 13.93754], [2.882762, 2.853562, 5.973231], [2.882762, 2.853562, 13.93754], [2.882762, 2.853562, 21.901849], [-0.0, -0.0, 0.0], [5.603, -0.0, 7.964309], [5.603, -0.0, 15.928618], [2.8015, 2.8015, 7.964309], [2.8015, 2.8015, 15.928618], [5.603, -0.0, 3.982154], [5.603, -0.0, 11.946463], [5.603, -0.0, 19.910772], [2.8015, 2.8015, 3.982154], [2.8015, 2.8015, 11.946463], [2.8015, 2.8015, 19.910772], [2.805236, -0.004388, 1.991077], [2.805236, -0.004388, 9.955386], [2.805236, -0.004388, 17.919695], [5.606071, 2.797601, 1.991077], [5.606071, 2.797601, 9.955386], [5.606071, 2.797601, 17.919695], [2.797764, 0.004388, 5.973231], [2.797764, 0.004388, 13.93754], [5.599929, 2.805399, 5.973231], [5.599929, 2.805399, 13.93754], [5.599929, 2.805399, 21.901849], [1.088339, 1.603672, 23.454806], [1.145932, 1.530414, 31.319217], [1.203525, 1.457156, 39.183628], [4.080353, 1.11475, 24.234096], [4.137946, 1.041492, 32.098507], [4.195539, 0.968234, 39.962918], [4.065955, 1.133064, 0.366144], [1.551443, 4.451622, 23.501808], [1.609036, 4.378364, 31.366219], [1.666629, 4.305106, 39.23063], [4.543457, 3.9627, 24.281099], [4.60105, 3.889442, 32.14551], [4.658643, 3.816184, 40.009921], [4.529059, 3.981014, 0.413147], [0.514124, 0.220523, 25.72862], [0.571717, 0.147265, 33.593031], [0.62931, 0.074007, 41.457442], [2.173323, 2.874989, 25.823808], [2.230916, 2.801731, 33.688219], [2.288509, 2.728473, 41.55263], [1.125822, 1.666721, 28.313911], [1.183415, 1.593463, 36.178322], [1.241008, 1.520205, 44.042733], [3.946545, 1.044671, 27.412415], [4.004138, 0.971413, 35.276826], [4.061731, 0.898155, 43.141237], [1.742845, 4.448443, 28.187901], [1.800438, 4.375185, 36.052312], [1.858031, 4.301927, 43.916723], [4.563567, 3.826393, 27.286404], [4.62116, 3.753135, 35.150815], [4.678753, 3.679877, 43.015226], [5.117672, 5.345849, 22.007285], [5.175265, 5.272591, 29.871696], [5.232858, 5.199333, 37.736107], [5.290451, 5.126075, 45.600518], [3.516066, 2.618124, 29.776508], [3.573659, 2.544866, 37.640919], [3.631252, 2.471608, 45.50533], [5.617398, -0.018314, 23.867952], [5.674991, -0.091572, 31.732363], [5.732584, -0.16483, 39.596774], [2.815898, 2.783186, 23.867952], [2.873491, 2.709928, 31.732363], [2.931084, 2.63667, 39.596774], [2.8015, 2.8015, -0.0], [5.646195, -0.054943, 27.800158], [5.703788, -0.128201, 35.664569], [5.761381, -0.201459, 43.52898], [2.844695, 2.746557, 27.800158], [2.902288, 2.673299, 35.664569], [2.959881, 2.600041, 43.52898], [2.876342, 5.336732, 25.802754], [2.933935, 5.263474, 33.667165], [2.991528, 5.190216, 41.531576], [5.56946, 2.473792, 25.743746], [5.627053, 2.400534, 33.608157], [5.684646, 2.327276, 41.472568], [2.755455, 0.22964, 21.93315], [2.813048, 0.156382, 29.797561], [2.870641, 0.083124, 37.661972], [2.928234, 0.009866, 45.526383], [0.119929, 3.019322, 29.85657], [0.177522, 2.946064, 37.720981], [0.235115, 2.872806, 45.585392]]}, "structure_after_relaxing_A": {"symbols": ["O", "O", "O", "O", "O", "O", "O", "O", "O", "O", "O", "O", "O", "O", "O", "O", "O", "O", "O", "O", "O", "O", "O", "O", "O", "O", "O", "O", "O", "O", "O", "O", "O", "Nb", "Nb", "Nb", "Nb", "Nb", "Nb", "Nb", "Nb", "Nb", "Nb", "Nb", "K", "K", "K", "Ag", "Ag", "Ag", "K", "K", "Ag", "Ag", "Ag", "O", "O", "O", "O", "O", "O", "O", "O", "O", "O", "O", "O", "O", "O", "O", "O", "O", "O", "O", "O", "O", "O", "O", "O", "O", "O", "O", "O", "O", "O", "O", "O", "O", "O", "O", "O", "O", "O", "O", "Al", "Al", "Al", "Sc", "Sc", "Sc", "Sc", "Sc", "Sc", "Sc", "Sc", "Sc", "Sc", "La", "La", "La", "Y", "Y", "Y", "La", "La", "La", "La", "Y", "Y", "Y"], "cell": [[5.603, 0.0, 0.0], [0.0, 5.603, 0.0], [0.187177, -0.238088, 47.461186]], "positions": [[1.326622, 1.31723, 46.967297], [1.358058, 1.443508, 7.86889], [1.287449, 1.492621, 15.762717], [4.159883, 1.35847, 7.966066], [4.0909, 1.318798, 15.950449], [1.73094, 4.171135, 47.036193], [1.443117, 4.24453, 7.962552], [1.439947, 4.27242, 15.918207], [4.244942, 4.159492, 8.059728], [4.235384, 4.138081, 16.067045], [0.199684, 0.179333, 1.986763], [0.054377, 0.077967, 9.955386], [5.726934, 0.138295, 17.927338], [2.498178, 2.740137, 2.093603], [2.720238, 2.749438, 9.955386], [2.567276, 2.697434, 17.907919], [1.268088, 1.515133, 4.22205], [1.358058, 1.443508, 12.041882], [1.32714, 1.428346, 20.192848], [4.088382, 1.293165, 3.957691], [4.159883, 1.35847, 11.944707], [4.011446, 1.124719, 19.891113], [1.4734, 4.325968, 4.053379], [1.443117, 4.24453, 11.94822], [1.65968, 4.35704, 20.063946], [4.286515, 4.126591, 3.830747], [4.244942, 4.159492, 11.851045], [4.435768, 3.957915, 19.57637], [5.504103, 5.498308, 5.992902], [5.548623, 5.525033, 13.93754], [2.899, 2.867701, 5.991563], [2.882762, 2.853562, 13.93754], [3.163211, 2.83099, 21.776754], [-0.04715, 0.038822, 0.093067], [5.603, 0.0, 7.964309], [5.715365, 0.01046, 15.9373], [2.8015, 2.8015, 7.964309], [2.913141, 2.787665, 15.914094], [5.732947, 0.021519, 4.057037], [5.603, 0.0, 11.946463], [5.602594, 0.072902, 19.958154], [2.93404, 2.789802, 3.961406], [2.8015, 2.8015, 11.946463], [2.890615, 2.891568, 19.865114], [2.841781, -0.060986, 2.052545], [2.805236, -0.004388, 9.955386], [2.831821, -0.019477, 17.879708], [5.686449, 2.807261, 2.020753], [5.606071, 2.797601, 9.955386], [5.705973, 2.796217, 17.881333], [2.82734, 0.007429, 6.006537], [2.797764, 0.004388, 13.93754], [5.63587, 2.828961, 6.011408], [5.599929, 2.805399, 13.93754], [5.612956, 2.879143, 22.133699], [1.24084, 1.457232, 23.494491], [1.145932, 1.530414, 31.319217], [1.200248, 1.458106, 39.175025], [4.131014, 1.129738, 24.095371], [4.137946, 1.041492, 32.098507], [4.193722, 0.967517, 39.947284], [3.972952, 1.066927, 0.052968], [1.639507, 4.507182, 23.651595], [1.609036, 4.378364, 31.366219], [1.664596, 4.302189, 39.224533], [4.504316, 4.050082, 24.287834], [4.60105, 3.889442, 32.14551], [4.655763, 3.814839, 39.992084], [4.58346, 3.92133, 0.246925], [0.478656, 0.253085, 25.757305], [0.571717, 0.147265, 33.593031], [0.621318, 0.070609, 41.420853], [2.197616, 2.845301, 25.809333], [2.230916, 2.801731, 33.688219], [2.289304, 2.714352, 41.528585], [1.13784, 1.675788, 28.330513], [1.183415, 1.593463, 36.178322], [1.230194, 1.511741, 44.00563], [3.936574, 1.044689, 27.436187], [4.004138, 0.971413, 35.276826], [4.047032, 0.880725, 43.133845], [1.757605, 4.465522, 28.15929], [1.800438, 4.375185, 36.052312], [1.862018, 4.305178, 43.831015], [4.584772, 3.821054, 27.271169], [4.62116, 3.753135, 35.150815], [4.683297, 3.659026, 42.979081], [5.311252, 5.382539, 21.858498], [5.17923, 5.273888, 29.872857], [5.232858, 5.199333, 37.736107], [5.310011, 5.091351, 45.488957], [3.517116, 2.631853, 29.777739], [3.573659, 2.544866, 37.640919], [3.596282, 2.514839, 45.483055], [5.679898, -0.050955, 23.909633], [5.674991, -0.091572, 31.732363], [5.728505, -0.16505, 39.57504], [2.794436, 2.784377, 23.845862], [2.873491, 2.709928, 31.732363], [2.931544, 2.633774, 39.581751], [2.833456, 2.846791, 0.064283], [5.647938, -0.036793, 27.80297], [5.703788, -0.128201, 35.664569], [5.766083, -0.215498, 43.451921], [2.855144, 2.757522, 27.796007], [2.902288, 2.673299, 35.664569], [2.955252, 2.598953, 43.503552], [2.88253, 5.36689, 25.791353], [2.933935, 5.263474, 33.667165], [2.986696, 5.182759, 41.504458], [5.581674, 2.515482, 25.699199], [5.627053, 2.400534, 33.608157], [5.690247, 2.327637, 41.435113], [2.779276, 0.138811, 22.029125], [2.811411, 0.163596, 29.788142], [2.870641, 0.083124, 37.661972], [2.93339, 0.014162, 45.451216], [0.120766, 3.021775, 29.855005], [0.177522, 2.946064, 37.720981], [0.207816, 2.851179, 45.533114]]}}, "run_times": ["r²SCAN relaxation of a strained layer in the DFT code, 4 runs (20 atoms): 39 to 113 s each on 16 vCPUs (AMD EPYC, Intel Xeon).", "r²SCAN bands and permittivity of a strained layer in the DFT code, 2 runs (20 atoms): 83 to 101 s each on 16 vCPUs (AMD EPYC, Intel Xeon).", "r²SCAN, HSE06, dielectric-dependent hybrid and spin–orbit levels of a strained layer in the DFT code, 2 runs (20 atoms): 179 to 316 s each on 16 vCPUs (AMD EPYC, Intel Xeon).", "r²SCAN relaxation of the superlattice (120 atoms): 355 s on 16 vCPUs (AMD EPYC)."]}